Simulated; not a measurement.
{"formula": "BaErAgSe3", "space_group": "Cmcm", "property": "lattice thermal conductivity", "of": {"temperature_K": 300}, "method": {"name": "the phonons' Boltzmann equation with three-phonon, four-phonon and isotope scattering, and wave-like tunnelling between branches, on forces from r²SCAN+rVV10", "program": "Our DFT code, phono3py 4.13 and FourPhonon 1.3, with our own scripts for the force constants", "known_error": "In our test of r²SCAN near 300 K on 44 crystals that are bonded in three dimensions, it lay typically 13% above single crystals' measured values and 50% above polycrystals', and one in ten was off by a factor of 2."}, "notes": ["The crystal is taken as perfectly ordered, and any mixing of its elements on one kind of site, as in a solid solution, would usually lower the conductivity, and greatly if their masses differ widely.", "The conductivity is a mean over directions, for the perfect lattice as it is at 0 K, whether or not that survives to this temperature.", "The force constants were fitted to the forces in 118 randomly displaced supercells, with Born charges found by perturbation theory in our DFT code with r²SCAN.", "The strongest bonds set the cubic forces' share, which says little of a loosely held atom.", "The carriers' medians are weighted by the heat that each mode carries, and that of the free path needn't be the product of the other two. These medians follow whichever modes still carry the heat, so more scattering can raise them.", "Branches are counted from the lowest at each wavevector.", "The phonons' mesh has 750 wavevectors, and a listed mode's share of the heat is that of all its equivalent wavevectors together. The modes nearest Γ also stand for the longer waves that the mesh misses, so their shares, and those of the lowest frequencies, depend on the mesh.", "Tunnelling between branches is in the conductivity, and is left out of the shares of the heat and of the medians.", "The 4f levels of Er, which scatter phonons and hold heat in a real crystal, are left out.", "An element's sites are numbered in the order in which the structure lists them.", "Wavevectors q are in the reciprocal axes of the conventional cell.", "Our tests of these vibrations against measurement had no crystal with a partly filled 4f shell in the core.", "The remaining notes are on the crystal's structure and ground state.", "Er is calculated as trivalent, with its 4f electrons held in the core, so their moment and levels are left out. Its PAW file is pslibrary's, regenerated with an added f projector that was set by agreement with VASP.", "r²SCAN+rVV10 puts Cu's and Ag's filled d levels too high, so such a compound's gap is typically 0.6 to 1.1 eV too narrow, and can close."], "values": {"conductivity_W_per_m_K": 1.7, "conductivity_by_axis_W_per_m_K": {"a": 2.4, "b": 1.3, "c": 1.5}, "isotopically_pure_conductivity_W_per_m_K": 1.8, "conductivity_in_100_nm_grains_W_per_m_K": 1.3, "conductivity_by_axis_within_one_100_nm_grain_W_per_m_K": {"a": 1.8, "b": 0.85, "c": 1.2}, "frequency_below_which_heat_is_carried_in_100_nm_grains_cm-1": {"50%": 43, "90%": 102}, "percent_of_heat_by_the_lowest_three_branches_in_100_nm_grains": 56, "lattice_thermal_diffusivity_mm2_per_s": 1.1, "isochoric_heat_capacity_MJ_per_m3_K": 1.53, "heat_carriers": {"median_free_path_nm": 25, "median_speed_km_per_s": 1.8, "median_lifetime_ps": 12, "percent_of_heat_capacity_that_carries_half_the_heat": 1.1}, "frequency_below_which_heat_is_carried_cm-1": {"50%": 35, "90%": 93}, "percent_of_heat_by_frequency_cm-1": {"0 to 20": 18, "20 to 40": 39, "40 to 60": 22, "60 to 80": 7, "80 to 100": 6, "100 to 120": 4, "over 120": 4}, "percent_of_heat_by_branch": {"1": 21, "2": 20, "3": 25, "4": 5, "5": 6, "6": 2, "7 to 36": 21}, "modes_that_carry_the_most_heat": [{"branch": 3, "at": "q = (1/15, 0, 0)", "equivalent_wavevectors": 2, "frequency_cm-1": 20, "speed_km_per_s": 3.8, "lifetime_ps": 71, "percent_of_heat": 3.8}, {"branch": 3, "at": "q = (0, 1/5, 0)", "equivalent_wavevectors": 2, "frequency_cm-1": 16, "speed_km_per_s": 3.3, "lifetime_ps": 110, "percent_of_heat": 3.7}, {"branch": 2, "at": "q = (1/15, 1/5, 0)", "equivalent_wavevectors": 4, "frequency_cm-1": 14, "speed_km_per_s": 1.9, "lifetime_ps": 130, "percent_of_heat": 2.9}, {"branch": 3, "at": "q = (1/15, 0, 1/5)", "equivalent_wavevectors": 4, "frequency_cm-1": 30, "speed_km_per_s": 3.4, "lifetime_ps": 24, "percent_of_heat": 2.1}, {"branch": 3, "at": "q = (1/15, 1/5, 1/5)", "equivalent_wavevectors": 8, "frequency_cm-1": 33, "speed_km_per_s": 3.3, "lifetime_ps": 14, "percent_of_heat": 1.9}, {"branch": 3, "at": "q = (1/15, 1/5, 0)", "equivalent_wavevectors": 4, "frequency_cm-1": 27, "speed_km_per_s": 3.7, "lifetime_ps": 21, "percent_of_heat": 1.8}, {"branch": 1, "at": "q = (0, 1/5, 1/5)", "equivalent_wavevectors": 4, "frequency_cm-1": 15, "speed_km_per_s": 1.9, "lifetime_ps": 58, "percent_of_heat": 1.6}, {"branch": 3, "at": "q = (0, 0, 1/5)", "equivalent_wavevectors": 2, "frequency_cm-1": 24, "speed_km_per_s": 3.6, "lifetime_ps": 25, "percent_of_heat": 1.6}], "heat_capacity_weighted_anharmonic_linewidth_percent_of_frequency": 2.2, "cubic_forces_at_classical_thermal_displacements_percent_of_harmonic": 21, "four_phonon_percent_of_heat_carrying_phonons_scattering": 11, "tunnelling_percent_of_conductivity": 6}, "structure": {"cell": {"a": 4.225, "b": 14.076, "c": 10.598}, "sites": [["Ag", "4c", 0, 0.4678, 0.25], ["Ba", "4c", 0, 0.7507, 0.25], ["Er", "4a", 0, 0, 0], ["Se", "4c", 0, 0.0782, 0.25], ["Se", "8f", 0, 0.3641, 0.0473]], "relaxed_in": "r²SCAN+rVV10", "starting_structure": "a calculated one from the Open Quantum Materials Database"}, "ground_state": {"method": "r²SCAN+rVV10", "program": "our DFT code", "energy_above_hull_meV_per_atom": 0, "magnetic_order_without_4f_moments": "none"}, "notes_on_the_results": {"notes": ["The conductivity would be 12% higher without four-phonon scattering, and unchanged in the relaxation-time approximation.", "Our own correction for the longest sound waves, which phono3py's mesh samples poorly, gives 11% of the conductivity.", "The grains' walls are taken to scatter every phonon. The conductivity in grains includes 0.10 W/(m K) of tunnelling, which was calculated again with the walls' scattering added to the modes' widths. The values by axis within one grain include tunnelling.", "Tunnelling isn't calculated again for the mean values without four-phonon scattering and with one isotope of each element, but is held at 0.10 W/(m K).", "By the fitted force constants, the lowest optical mode at Γ is 46 cm⁻¹, with 36% of its kinetic energy on Er, 30% on Ba and 29% on Se (25% on Se2); and the lowest mode of the waves that double the cell, at q = (0, 0, 1/2), is 26 cm⁻¹, moving the atoms mostly along b, with 36% of its kinetic energy on Se (24% on Se2 and 11% on Se1), 24% on Er, 24% on Ba and 16% on Ag. Under 40 cm⁻¹ the fit can be off by tens of cm⁻¹, and can hide a weak instability. A mode can be low because its atoms are heavy, so these shares needn't show which atom is held most loosely.", "A separate calculation of its harmonic spectrum, by frozen waves, found no imaginary mode at its own wavevectors."]}, "run_times": {"this_property": ["Drawing of randomly displaced supercells: 2 s on 4 vCPUs (Intel Xeon).", "Our DFT code, r²SCAN+rVV10 single point, 122 runs: from 11 s (36 atoms, 2×2×2 k-mesh) to 83 s (60 atoms, 24 k-points) on 16 vCPUs, summing to 45 min.", "Our DFT code, r²SCAN DFPT permittivity and Born charges with their ground state (12 atoms, 81 k-points, 768-point k-mesh for the field's response in a reduced basis): 7.1 min on 16 vCPUs (AMD EPYC).", "phono3py and FourPhonon, phonon Boltzmann transport with three-phonon scattering and randomly sampled four-phonon processes, after a fit of force constants to given forces (12 atoms, 750 three-phonon q-points): 3.3 min on 16 vCPUs (AMD EPYC).", "Together these used 15 vCPU-hours."]}}